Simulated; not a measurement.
{"formula": "V3Ni4Ga2", "space_group": "P-3m1", "property": "Bader charges", "method": {"name": "r²SCAN, with Bader's analysis of the density", "program": "our DFT code", "known_error": "In our tests on over 100 crystals, our DFT code's and VASP's mean charges of an element differed by 0.01 e in the median, and by about 0.3 e at most, in perchlorates, where our DFT code's match a calculation with all the electrons."}, "notes": ["Sites are numbered by element in the order of the structure's list, and are given only where an element's atoms differ by 0.05 e or more.", "A Bader charge is not an oxidation state: in a salt it's usually smaller, and in an alloy it also counts how the atoms share the space.", "Our own script averages the atoms' charges, and gives any maximum of the density on a bond between two like atoms of a non-metal or metalloid to those atoms.", "Electrons between the atoms, as in an electride, count as an atom's unless the density has a maximum there.", "The remaining notes are on the crystal's structure and ground state.", "r²SCAN can give a metal moments that are too large, or that the real one lacks, and can choose the wrong order."], "caution": "The crystal's structure or ground state is in some doubt; see the notes after the results.", "structure": {"cell": {"a": 4.059, "c": 7.606}, "sites": [["V", "1a", 0, 0, 0], ["V", "2d", "1/3", "2/3", 0.4334], ["Ni", "2c", 0, 0, 0.3341], ["Ni", "2d", "1/3", "2/3", 0.0979], ["Ga", "2d", "1/3", "2/3", 0.7784]], "relaxed_in": "r²SCAN", "starting_structure": "a calculated one from the Alexandria database"}, "values": {"mean_charges_e": {"V": 0.89, "Ni": -0.63, "Ga": -0.08}, "charges_of_unlike_sites_e": {"V1": 1.1, "V2": 0.79, "Ni1": -0.68, "Ni2": -0.58}, "mean_basin_volumes_Å3": {"V": 10.3, "Ni": 12.9, "Ga": 13.0}}, "ground_state": {"method": "r²SCAN", "program": "our DFT code", "energy_above_hull_meV_per_atom": 30, "magnetic_order": "antiferromagnetic", "kind_of_order_is_decided_in_this_method": false}, "notes_on_the_results": {"notes": ["The remaining notes are on the crystal's structure and ground state.", "The magnetic order is undecided, since the lowest states are too close to rank with confidence."]}, "run_times": {"this_property": ["Our DFT code, r²SCAN single point with Bader charges (18 atoms, 588 k-points, spin-polarised): 43 s on 16 vCPUs (AMD EPYC)."]}}